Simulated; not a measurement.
{"material": "amorphous Al₀.₆Er₀.₄O₁.₅ on GaN", "family": "amorphous insulators on GaN and silicon carbide", "design": {"channel": "GaN", "host": "Al", "guest": "Er", "share": 0.4, "nitrogen": 0}, "what": "one periodic stack of amorphous Al₀.₆Er₀.₄O₁.₅ and GaN(0001), with two interfaces", "formula": "Al29Er19Ga120H18N120O81", "method": "Quenched from the melt with the learned potential PET-MAD, and partly relaxed in r²SCAN (our DFT code) with the channel's inner planes held. The barriers use this stack's line-up, HSE06 edges for the channel, and dielectric-dependent PBE0 edges for the vibrating glass. The channel is two mirrored halves, whose backs are capped with hydrogen and face each other across a gap.", "check_against_measurements": {"summary": "Barriers for holes were compared with 18 photoemission values from three groups, mostly of simple oxides on GaN. A change of insulator within one group's values was 0.63 eV off, against 1.03 eV for predicting no change, but among the metal oxides alone it was hardly better than predicting no change. Barriers for electrons failed the same check (1.6 eV off, no better than no change), and oxynitrides, the interface's own dipole and the other properties are unchecked.", "properties": {"barrier for holes": {"bar": "missed, with an error in a change of 0.63 eV, where 0.5 was allowed and predicting no change gives 1.03", "least_change_taken_as_resolved": "0.65 eV"}}, "failed": {"barrier for electrons": "an error in a change of 1.63 eV, against a bar of 0.50 and 1.60 for predicting no change"}}, "known_limit": "Against 12 measured cases on GaN and SiC, ten of this method's conduction edges were within about 0.8 eV, as often high as low. MgO's was about 3 eV too low, and that of an oxide of Al and Ti 1.5 eV too high. So a change in the barrier for electrons between insulators was no better than predicting none. Where our DFT code holds a lanthanide's 4f shell in the core, it uses pslibrary's PAW files with an added f projector. That projector was set by agreement with VASP, so a repeat in VASP isn't wholly independent.", "caveats": ["The learned potential treated Er as Y. DFT has Er with its 4f shell in the core, so the edges leave out any 4f levels.", "By our own rule, a cell is partly crystallised if its cations' strongest Bragg peak is over half a perfect crystal's. Glassy ones have 0.15 to 0.4 of it, and some lie between.", "The hybrid's gaps of these glasses can miss those of real films by about 2 eV either way. Silica's is 9.9 eV against a measured 8.9 (Afanas'ev and Stesmans, 2000), and MgO's barriers on GaN are 2.3 eV for holes and 0.1 for electrons, against a measured 1.2 and 2.8 (Supardan and colleagues, 2019)."], "against_photoemission": "This very pair wasn't compared. In the check's Al₂O₃ on GaN, the insulator's conduction edge over the channel's valence edge is 0.13 eV above the median of 3 series of measurements (whose values span 0.8 eV), and the barrier for holes is within 0.1 eV of the median of 2 series of measurements (whose values span 0.8 eV). In the check's Al₀.₆₄Ti₀.₃₆O₁.₆₈ on GaN, the insulator's conduction edge over the channel's valence edge is 1.55 eV above one group's measured value, and the barrier for holes is 0.66 eV above one group's measured value. This design may miss by another amount.", "quench_ps": 13.8, "partly_crystallised": false, "strongest_bragg_peak_of_the_cations": 0.213, "barriers_ev": {"electrons": 1.882, "holes": 1.508}, "r2scan_gap_at_one_k_point_ev": 2.338, "largest_force_left_ev_angstrom": 0.105, "structure_from_learned_potential": {"lattice_angstrom": [[9.567, 5.524, 0.0], [-9.567, 5.524, 0.0], [0.0, 0.0, 46.509]], "sites_fractional": [["Ga", 0.0013, 0.5013, 0.6037], ["Ga", 0.1686, 0.8317, 0.6033], ["Ga", 0.0068, 0.9973, 0.603], ["Ga", 0.1642, 0.3322, 0.6029], ["Ga", 0.3332, 0.6689, 0.6012], ["Ga", 0.3388, 0.1729, 0.6034], ["Ga", 0.5032, 0.5048, 0.602], ["Ga", 0.6688, 0.8373, 0.6018], ["Ga", 0.4954, 0.002, 0.6038], ["Ga", 0.6798, 0.3426, 0.6037], ["Ga", 0.8426, 0.6743, 0.6033], ["Ga", 0.8352, 0.1686, 0.6047], ["N", 0.1666, 0.6652, 0.5886], ["N", 0.3329, 0.0033, 0.59], ["N", 0.17, 0.1684, 0.5891], ["N", 0.3325, 0.4991, 0.5893], ["N", 0.5013, 0.838, 0.5888], ["N", 0.5079, 0.3384, 0.5903], ["N", 0.6727, 0.6719, 0.5896], ["N", 0.8396, 0.0027, 0.5907], ["N", 0.6669, 0.1681, 0.5905], ["N", 0.8404, 0.5073, 0.5886], ["N", 0.0061, 0.8355, 0.588], ["N", 0.9983, 0.3338, 0.5898], ["Ga", 0.1659, 0.6662, 0.5471], ["Ga", 0.3331, 0.0003, 0.5477], ["Ga", 0.1671, 0.1666, 0.5475], ["Ga", 0.3328, 0.4994, 0.5472], ["Ga", 0.5001, 0.8343, 0.5471], ["Ga", 0.5013, 0.3337, 0.5478], ["Ga", 0.6682, 0.6675, 0.5474], ["Ga", 0.8348, 0.0009, 0.5479], ["Ga", 0.6667, 0.1669, 0.5481], ["Ga", 0.8345, 0.5011, 0.5473], ["Ga", 0.0008, 0.8335, 0.547], ["Ga", 0.9995, 0.3335, 0.5477], ["N", 0.0, 0.5, 0.5337], ["N", 0.1667, 0.8333, 0.5337], ["N", 0.0, 0.0, 0.5337], ["N", 0.1667, 0.3333, 0.5337], ["N", 0.3333, 0.6667, 0.5337], ["N", 0.3333, 0.1667, 0.5337], ["N", 0.5, 0.5, 0.5337], ["N", 0.6667, 0.8333, 0.5337], ["N", 0.5, 0.0, 0.5337], ["N", 0.6667, 0.3333, 0.5337], ["N", 0.8333, 0.6667, 0.5337], ["N", 0.8333, 0.1667, 0.5337], ["Ga", 0.0, 0.5, 0.4916], ["Ga", 0.1667, 0.8333, 0.4916], ["Ga", 0.0, 0.0, 0.4916], ["Ga", 0.1667, 0.3333, 0.4916], ["Ga", 0.3333, 0.6667, 0.4916], ["Ga", 0.3333, 0.1667, 0.4916], ["Ga", 0.5, 0.5, 0.4916], ["Ga", 0.6667, 0.8333, 0.4916], ["Ga", 0.5, 0.0, 0.4916], ["Ga", 0.6667, 0.3333, 0.4916], ["Ga", 0.8333, 0.6667, 0.4916], ["Ga", 0.8333, 0.1667, 0.4916], ["N", 0.1667, 0.6667, 0.4778], ["N", 0.3333, 1.0, 0.4778], ["N", 0.1667, 0.1667, 0.4778], ["N", 0.3333, 0.5, 0.4778], ["N", 0.5, 0.8333, 0.4778], ["N", 0.5, 0.3333, 0.4778], ["N", 0.6667, 0.6667, 0.4778], ["N", 0.8333, 1.0, 0.4778], ["N", 0.6667, 0.1667, 0.4778], ["N", 0.8333, 0.5, 0.4778], ["N", 0.0, 0.8333, 0.4778], ["N", 1.0, 0.3333, 0.4778], ["Ga", 0.1667, 0.6667, 0.4357], ["Ga", 0.3333, 1.0, 0.4357], ["Ga", 0.1667, 0.1667, 0.4357], ["Ga", 0.3333, 0.5, 0.4357], ["Ga", 0.5, 0.8333, 0.4357], ["Ga", 0.5, 0.3333, 0.4357], ["Ga", 0.6667, 0.6667, 0.4357], ["Ga", 0.8333, 1.0, 0.4357], ["Ga", 0.6667, 0.1667, 0.4357], ["Ga", 0.8333, 0.5, 0.4357], ["Ga", 0.0, 0.8333, 0.4357], ["Ga", 1.0, 0.3333, 0.4357], ["N", 0.0, 0.5, 0.422], ["N", 0.1667, 0.8333, 0.422], ["N", 0.0, 0.0, 0.422], ["N", 0.1667, 0.3333, 0.422], ["N", 0.3333, 0.6667, 0.422], ["N", 0.3333, 0.1667, 0.422], ["N", 0.5, 0.5, 0.422], ["N", 0.6667, 0.8333, 0.422], ["N", 0.5, 0.0, 0.422], ["N", 0.6667, 0.3333, 0.422], ["N", 0.8333, 0.6667, 0.422], ["N", 0.8333, 0.1667, 0.422], ["Ga", 0.0, 0.5, 0.3799], ["Ga", 0.1667, 0.8333, 0.3799], ["Ga", 0.0, 0.0, 0.3799], ["Ga", 0.1667, 0.3333, 0.3799], ["Ga", 0.3333, 0.6667, 0.3799], ["Ga", 0.3333, 0.1667, 0.3799], ["Ga", 0.5, 0.5, 0.3799], ["Ga", 0.6667, 0.8333, 0.3799], ["Ga", 0.5, 0.0, 0.3799], ["Ga", 0.6667, 0.3333, 0.3799], ["Ga", 0.8333, 0.6667, 0.3799], ["Ga", 0.8333, 0.1667, 0.3799], ["N", 0.1667, 0.6667, 0.3661], ["N", 0.3333, 1.0, 0.3661], ["N", 0.1667, 0.1667, 0.3661], ["N", 0.3333, 0.5, 0.3661], ["N", 0.5, 0.8333, 0.3661], ["N", 0.5, 0.3333, 0.3661], ["N", 0.6667, 0.6667, 0.3661], ["N", 0.8333, 1.0, 0.3661], ["N", 0.6667, 0.1667, 0.3661], ["N", 0.8333, 0.5, 0.3661], ["N", 0.0, 0.8333, 0.3661], ["N", 1.0, 0.3333, 0.3661], ["H", 0.3333, 1.0, 0.3442], ["H", 0.1667, 0.1667, 0.3442], ["H", 0.3333, 0.5, 0.3442], ["H", 0.5, 0.8333, 0.3442], ["H", 0.6667, 0.6667, 0.3442], ["H", 0.6667, 0.1667, 0.3442], ["H", 0.8333, 0.5, 0.3442], ["H", 0.0, 0.8333, 0.3442], ["H", 1.0, 0.3333, 0.3442], ["Ga", 0.0002, 0.5028, 0.0011], ["Ga", 0.1668, 0.8317, 0.9968], ["Ga", 0.9989, 0.0025, 0.0009], ["Ga", 0.1631, 0.3336, 0.0009], ["Ga", 0.336, 0.6678, 0.9988], ["Ga", 0.3261, 0.1615, 0.0028], ["Ga", 0.4967, 0.4987, 0.0015], ["Ga", 0.6703, 0.8355, 0.0003], ["Ga", 0.5022, 0.0017, 0.9991], ["Ga", 0.6691, 0.3341, 0.9992], ["Ga", 0.8344, 0.6673, 0.9982], ["Ga", 0.831, 0.1652, 0.0026], ["N", 0.1688, 0.6687, 0.013], ["N", 0.3316, 0.9959, 0.0132], ["N", 0.1624, 0.1679, 0.0151], ["N", 0.3292, 0.4997, 0.0139], ["N", 0.5031, 0.8347, 0.0136], ["N", 0.4986, 0.3302, 0.0136], ["N", 0.6678, 0.6662, 0.0133], ["N", 0.8338, 0.0002, 0.015], ["N", 0.6647, 0.1675, 0.0141], ["N", 0.8326, 0.5026, 0.0136], ["N", 0.0023, 0.8347, 0.0123], ["N", 0.9985, 0.3348, 0.0147], ["Ga", 0.1676, 0.6676, 0.0552], ["Ga", 0.333, 0.9982, 0.0554], ["Ga", 0.1658, 0.1669, 0.0566], ["Ga", 0.3325, 0.5004, 0.0559], ["Ga", 0.5005, 0.8335, 0.0554], ["Ga", 0.5005, 0.333, 0.0558], ["Ga", 0.6676, 0.667, 0.0555], ["Ga", 0.8333, 0.9996, 0.0565], ["Ga", 0.6657, 0.1666, 0.0559], ["Ga", 0.833, 0.5005, 0.0556], ["Ga", 0.0009, 0.8331, 0.055], ["Ga", 0.0002, 0.3338, 0.0563], ["N", 0.0, 0.5, 0.0696], ["N", 0.1667, 0.8333, 0.0696], ["N", 0.0, 0.0, 0.0696], ["N", 0.1667, 0.3333, 0.0696], ["N", 0.3333, 0.6667, 0.0696], ["N", 0.3333, 0.1667, 0.0696], ["N", 0.5, 0.5, 0.0696], ["N", 0.6667, 0.8333, 0.0696], ["N", 0.5, 0.0, 0.0696], ["N", 0.6667, 0.3333, 0.0696], ["N", 0.8333, 0.6667, 0.0696], ["N", 0.8333, 0.1667, 0.0696], ["Ga", 0.0, 0.5, 0.1117], ["Ga", 0.1667, 0.8333, 0.1117], ["Ga", 0.0, 0.0, 0.1117], ["Ga", 0.1667, 0.3333, 0.1117], ["Ga", 0.3333, 0.6667, 0.1117], ["Ga", 0.3333, 0.1667, 0.1117], ["Ga", 0.5, 0.5, 0.1117], ["Ga", 0.6667, 0.8333, 0.1117], ["Ga", 0.5, 0.0, 0.1117], ["Ga", 0.6667, 0.3333, 0.1117], ["Ga", 0.8333, 0.6667, 0.1117], ["Ga", 0.8333, 0.1667, 0.1117], ["N", 0.1667, 0.6667, 0.1254], ["N", 0.3333, 1.0, 0.1254], ["N", 0.1667, 0.1667, 0.1254], ["N", 0.3333, 0.5, 0.1254], ["N", 0.5, 0.8333, 0.1254], ["N", 0.5, 0.3333, 0.1254], ["N", 0.6667, 0.6667, 0.1254], ["N", 0.8333, 1.0, 0.1254], ["N", 0.6667, 0.1667, 0.1254], ["N", 0.8333, 0.5, 0.1254], ["N", 0.0, 0.8333, 0.1254], ["N", 1.0, 0.3333, 0.1254], ["Ga", 0.1667, 0.6667, 0.1675], ["Ga", 0.3333, 1.0, 0.1675], ["Ga", 0.1667, 0.1667, 0.1675], ["Ga", 0.3333, 0.5, 0.1675], ["Ga", 0.5, 0.8333, 0.1675], ["Ga", 0.5, 0.3333, 0.1675], ["Ga", 0.6667, 0.6667, 0.1675], ["Ga", 0.8333, 1.0, 0.1675], ["Ga", 0.6667, 0.1667, 0.1675], ["Ga", 0.8333, 0.5, 0.1675], ["Ga", 0.0, 0.8333, 0.1675], ["Ga", 1.0, 0.3333, 0.1675], ["N", 0.0, 0.5, 0.1813], ["N", 0.1667, 0.8333, 0.1813], ["N", 0.0, 0.0, 0.1813], ["N", 0.1667, 0.3333, 0.1813], ["N", 0.3333, 0.6667, 0.1813], ["N", 0.3333, 0.1667, 0.1813], ["N", 0.5, 0.5, 0.1813], ["N", 0.6667, 0.8333, 0.1813], ["N", 0.5, 0.0, 0.1813], ["N", 0.6667, 0.3333, 0.1813], ["N", 0.8333, 0.6667, 0.1813], ["N", 0.8333, 0.1667, 0.1813], ["Ga", 0.0, 0.5, 0.2234], ["Ga", 0.1667, 0.8333, 0.2234], ["Ga", 0.0, 0.0, 0.2234], ["Ga", 0.1667, 0.3333, 0.2234], ["Ga", 0.3333, 0.6667, 0.2234], ["Ga", 0.3333, 0.1667, 0.2234], ["Ga", 0.5, 0.5, 0.2234], ["Ga", 0.6667, 0.8333, 0.2234], ["Ga", 0.5, 0.0, 0.2234], ["Ga", 0.6667, 0.3333, 0.2234], ["Ga", 0.8333, 0.6667, 0.2234], ["Ga", 0.8333, 0.1667, 0.2234], ["N", 0.1667, 0.6667, 0.2371], ["N", 0.3333, 1.0, 0.2371], ["N", 0.1667, 0.1667, 0.2371], ["N", 0.3333, 0.5, 0.2371], ["N", 0.5, 0.8333, 0.2371], ["N", 0.5, 0.3333, 0.2371], ["N", 0.6667, 0.6667, 0.2371], ["N", 0.8333, 1.0, 0.2371], ["N", 0.6667, 0.1667, 0.2371], ["N", 0.8333, 0.5, 0.2371], ["N", 0.0, 0.8333, 0.2371], ["N", 1.0, 0.3333, 0.2371], ["H", 0.3333, 1.0, 0.2591], ["H", 0.1667, 0.1667, 0.2591], ["H", 0.3333, 0.5, 0.2591], ["H", 0.5, 0.8333, 0.2591], ["H", 0.6667, 0.6667, 0.2591], ["H", 0.6667, 0.1667, 0.2591], ["H", 0.8333, 0.5, 0.2591], ["H", 0.0, 0.8333, 0.2591], ["H", 1.0, 0.3333, 0.2591], ["Al", 0.153, 0.1656, 0.9462], ["Al", 0.461, 0.6524, 0.8107], ["O", 0.1253, 0.2836, 0.6414], ["O", 0.0798, 0.8992, 0.7584], ["O", 0.0214, 0.8954, 0.9133], ["O", 0.9559, 0.849, 0.6997], ["O", 0.1448, 0.2766, 0.8182], ["O", 0.1709, 0.7844, 0.8084], ["O", 0.8976, 0.257, 0.7872], ["O", 0.4307, 0.3719, 0.8671], ["Al", 0.6047, 0.468, 0.8787], ["Al", 0.8675, 0.8434, 0.9434], ["O", 0.7657, 0.4013, 0.8154], ["Er", 0.9489, 0.2605, 0.8755], ["O", 0.6202, 0.5704, 0.7459], ["O", 0.3333, 0.5865, 0.8378], ["Al", 0.7598, 0.2408, 0.811], ["O", 0.3625, 0.6906, 0.9597], ["O", 0.7201, 0.3909, 0.6421], ["O", 0.1677, 0.3734, 0.8695], ["O", 0.4271, 0.3414, 0.7053], ["Al", 0.0356, 0.2108, 0.7882], ["O", 0.9992, 0.0091, 0.9599], ["O", 0.4676, 0.5005, 0.7998], ["O", 0.4177, 0.7688, 0.7916], ["O", 0.496, 0.0018, 0.6445], ["O", 0.7148, 0.3892, 0.878], ["Er", 0.1259, 0.7835, 0.7219], ["O", 0.0173, 0.6441, 0.9006], ["O", 0.709, 0.8482, 0.9609], ["O", 0.986, 0.4801, 0.9618], ["Al", 0.49, 0.6747, 0.6539], ["O", 0.003, 0.5017, 0.6444], ["O", 0.8412, 0.6845, 0.8097], ["Er", 0.3871, 0.3967, 0.7475], ["O", 0.3171, 0.7875, 0.6944], ["O", 0.8889, 0.7005, 0.6419], ["Al", 0.3042, 0.3822, 0.8894], ["O", 0.5093, 0.5345, 0.6414], ["O", 0.7086, 0.6081, 0.8578], ["O", 0.3946, 0.8528, 0.857], ["O", 0.6687, 0.3454, 0.9595], ["Er", 0.2502, 0.6325, 0.8765], ["O", 0.2692, 0.1414, 0.739], ["O", 0.0491, 0.4893, 0.8473], ["O", 0.8983, 0.1182, 0.7005], ["O", 0.6367, 0.8402, 0.642], ["Er", 0.7106, 0.6945, 0.7096], ["O", 0.8337, 0.1709, 0.963], ["O", 0.6129, 0.4996, 0.9151], ["Al", 0.6541, 0.0031, 0.655], ["O", 0.8972, 0.0691, 0.8971], ["O", 0.2445, 0.0678, 0.8043], ["O", 0.1591, 0.6516, 0.7509], ["Al", 0.7584, 0.7452, 0.8349], ["O", 0.4886, 0.1679, 0.8414], ["Er", 0.544, 0.1747, 0.7458], ["Er", 0.5432, 0.3784, 0.6668], ["O", 0.3174, 0.547, 0.7367], ["Er", 0.6831, 0.4943, 0.782], ["Al", 0.2536, 0.0346, 0.7674], ["Al", 0.8647, 0.5492, 0.6613], ["O", 0.5992, 0.9793, 0.6907], ["O", 0.1724, 0.8051, 0.6421], ["Al", 0.2287, 0.6922, 0.786], ["O", 0.4794, 0.2887, 0.7775], ["O", 0.1636, 0.5078, 0.7915], ["O", 0.289, 0.8563, 0.9089], ["Al", 0.1687, 0.1597, 0.6539], ["Er", 0.376, 0.2844, 0.8213], ["O", 0.7444, 0.3668, 0.7556], ["Er", 0.8884, 0.552, 0.8468], ["Er", 0.6982, 0.9452, 0.7802], ["O", 0.5029, 0.6704, 0.6911], ["O", 0.2898, 0.156, 0.964], ["O", 0.8579, 0.6883, 0.9578], ["Er", 0.8364, 0.4934, 0.929], ["O", 0.5877, 0.1016, 0.8948], ["O", 0.1619, 0.166, 0.6909], ["Al", 0.0459, 0.8403, 0.6644], ["Al", 0.313, 0.1506, 0.7019], ["O", 0.1887, 0.5269, 0.6844], ["O", 0.1392, 0.2912, 0.7577], ["Er", 0.4753, 0.3166, 0.9415], ["Al", 0.1719, 0.6554, 0.662], ["Al", 0.4098, 0.9687, 0.6811], ["O", 0.12, 0.3007, 0.9602], ["O", 0.5049, 0.8451, 0.915], ["Al", 0.904, 0.916, 0.8889], ["O", 0.3357, 0.6719, 0.6411], ["O", 0.5035, 0.9935, 0.9595], ["Al", 0.1134, 0.8044, 0.92], ["O", 0.3739, 0.9801, 0.764], ["O", 0.7371, 0.5357, 0.6872], ["Er", 0.0298, 0.8879, 0.8052], ["O", 0.9102, 0.8844, 0.8514], ["O", 0.9107, 0.3293, 0.9153], ["O", 0.7592, 0.8085, 0.9115], ["O", 0.6231, 0.0814, 0.7977], ["Al", 0.4513, 0.9313, 0.8899], ["O", 0.7181, 0.1209, 0.7427], ["O", 0.8105, 0.1499, 0.6443], ["O", 0.476, 0.4875, 0.9627], ["Al", 0.733, 0.0226, 0.7149], ["Al", 0.3645, 0.8382, 0.9442], ["Er", 0.5365, 0.6622, 0.9317], ["Al", 0.3384, 0.6384, 0.7049], ["Al", 0.9769, 0.3257, 0.9495], ["O", 0.3685, 0.5553, 0.9012], ["Al", 0.8518, 0.2961, 0.7517], ["O", 0.7471, 0.8948, 0.7353], ["O", 0.7689, 0.2018, 0.8475], ["Er", 0.4036, 0.9654, 0.8159], ["Er", 0.0093, 0.3187, 0.6773], ["Er", 0.0151, 0.0392, 0.7262], ["O", 0.9327, 0.0254, 0.786], ["Al", 0.1675, 0.4443, 0.8279], ["O", 0.0279, 0.6652, 0.6831], ["O", 0.6438, 0.7821, 0.8161], ["O", 0.0531, 0.9877, 0.6419], ["O", 0.3407, 0.2049, 0.6431], ["Al", 0.6301, 0.2135, 0.8648], ["O", 0.1883, 0.82, 0.9567], ["O", 0.2313, 0.9646, 0.6875], ["O", 0.993, 0.3833, 0.7292], ["Al", 0.1462, 0.4705, 0.7517], ["O", 0.4746, 0.1371, 0.699], ["O", 0.258, 0.2522, 0.9157], ["Er", 0.7097, 0.025, 0.9293]]}, "structure_after_r2scan": {"lattice_angstrom": [[9.567, 5.524, 0.0], [-9.567, 5.524, 0.0], [0.0, 0.0, 46.509]], "sites_fractional": [["Ga", 0.0008, 0.4997, 0.6041], ["Ga", 0.1683, 0.8298, 0.6039], ["Ga", 0.0076, 0.996, 0.6035], ["Ga", 0.1639, 0.3303, 0.6036], ["Ga", 0.3328, 0.6676, 0.6017], ["Ga", 0.3396, 0.1725, 0.6037], ["Ga", 0.503, 0.5044, 0.6018], ["Ga", 0.6691, 0.8364, 0.6019], ["Ga", 0.4953, 0.0007, 0.6047], ["Ga", 0.6785, 0.3413, 0.6043], ["Ga", 0.8428, 0.6729, 0.6036], ["Ga", 0.8352, 0.1679, 0.6051], ["N", 0.1664, 0.6638, 0.5889], ["N", 0.333, 0.002, 0.5905], ["N", 0.1703, 0.1674, 0.5895], ["N", 0.3316, 0.4979, 0.5895], ["N", 0.501, 0.837, 0.5891], ["N", 0.5077, 0.3381, 0.5902], ["N", 0.6732, 0.6714, 0.5896], ["N", 0.8402, 0.0021, 0.5909], ["N", 0.6666, 0.1671, 0.5909], ["N", 0.84, 0.5056, 0.589], ["N", 0.0065, 0.8343, 0.5883], ["N", 0.9988, 0.3327, 0.5901], ["Ga", 0.1658, 0.666, 0.5473], ["Ga", 0.3332, 0.0001, 0.548], ["Ga", 0.1671, 0.1667, 0.5477], ["Ga", 0.3324, 0.4992, 0.5474], ["Ga", 0.4999, 0.8344, 0.5473], ["Ga", 0.5014, 0.3337, 0.5478], ["Ga", 0.6685, 0.6676, 0.5474], ["Ga", 0.835, 0.001, 0.548], ["Ga", 0.6665, 0.1667, 0.5484], ["Ga", 0.8345, 0.501, 0.5475], ["Ga", 0.0009, 0.8334, 0.5472], ["Ga", 0.9996, 0.3335, 0.5479], ["N", 0.0, 0.5, 0.5337], ["N", 0.1667, 0.8333, 0.5337], ["N", 0.0, 0.0, 0.5337], ["N", 0.1667, 0.3333, 0.5337], ["N", 0.3333, 0.6667, 0.5337], ["N", 0.3333, 0.1667, 0.5337], ["N", 0.5, 0.5, 0.5337], ["N", 0.6667, 0.8333, 0.5337], ["N", 0.5, 0.0, 0.5337], ["N", 0.6667, 0.3333, 0.5337], ["N", 0.8333, 0.6667, 0.5337], ["N", 0.8333, 0.1667, 0.5337], ["Ga", 0.0, 0.5, 0.4916], ["Ga", 0.1667, 0.8333, 0.4916], ["Ga", 0.0, 0.0, 0.4916], ["Ga", 0.1667, 0.3333, 0.4916], ["Ga", 0.3333, 0.6667, 0.4916], ["Ga", 0.3333, 0.1667, 0.4916], ["Ga", 0.5, 0.5, 0.4916], ["Ga", 0.6667, 0.8333, 0.4916], ["Ga", 0.5, 0.0, 0.4916], ["Ga", 0.6667, 0.3333, 0.4916], ["Ga", 0.8333, 0.6667, 0.4916], ["Ga", 0.8333, 0.1667, 0.4916], ["N", 0.1667, 0.6667, 0.4778], ["N", 0.3333, 1.0, 0.4778], ["N", 0.1667, 0.1667, 0.4778], ["N", 0.3333, 0.5, 0.4778], ["N", 0.5, 0.8333, 0.4778], ["N", 0.5, 0.3333, 0.4778], ["N", 0.6667, 0.6667, 0.4778], ["N", 0.8333, 1.0, 0.4778], ["N", 0.6667, 0.1667, 0.4778], ["N", 0.8333, 0.5, 0.4778], ["N", 0.0, 0.8333, 0.4778], ["N", 1.0, 0.3333, 0.4778], ["Ga", 0.1667, 0.6667, 0.4357], ["Ga", 0.3333, 1.0, 0.4357], ["Ga", 0.1667, 0.1667, 0.4357], ["Ga", 0.3333, 0.5, 0.4357], ["Ga", 0.5, 0.8333, 0.4357], ["Ga", 0.5, 0.3333, 0.4357], ["Ga", 0.6667, 0.6667, 0.4357], ["Ga", 0.8333, 1.0, 0.4357], ["Ga", 0.6667, 0.1667, 0.4357], ["Ga", 0.8333, 0.5, 0.4357], ["Ga", 0.0, 0.8333, 0.4357], ["Ga", 1.0, 0.3333, 0.4357], ["N", 0.0, 0.5, 0.422], ["N", 0.1667, 0.8333, 0.422], ["N", 0.0, 0.0, 0.422], ["N", 0.1667, 0.3333, 0.422], ["N", 0.3333, 0.6667, 0.422], ["N", 0.3333, 0.1667, 0.422], ["N", 0.5, 0.5, 0.422], ["N", 0.6667, 0.8333, 0.422], ["N", 0.5, 0.0, 0.422], ["N", 0.6667, 0.3333, 0.422], ["N", 0.8333, 0.6667, 0.422], ["N", 0.8333, 0.1667, 0.422], ["Ga", 0.0, 0.5, 0.3799], ["Ga", 0.1667, 0.8333, 0.3799], ["Ga", 0.0, 0.0, 0.3799], ["Ga", 0.1667, 0.3333, 0.3799], ["Ga", 0.3333, 0.6667, 0.3799], ["Ga", 0.3333, 0.1667, 0.3799], ["Ga", 0.5, 0.5, 0.3799], ["Ga", 0.6667, 0.8333, 0.3799], ["Ga", 0.5, 0.0, 0.3799], ["Ga", 0.6667, 0.3333, 0.3799], ["Ga", 0.8333, 0.6667, 0.3799], ["Ga", 0.8333, 0.1667, 0.3799], ["N", 0.1667, 0.6667, 0.3661], ["N", 0.3333, 1.0, 0.3661], ["N", 0.1667, 0.1667, 0.3661], ["N", 0.3333, 0.5, 0.3661], ["N", 0.5, 0.8333, 0.3661], ["N", 0.5, 0.3333, 0.3661], ["N", 0.6667, 0.6667, 0.3661], ["N", 0.8333, 1.0, 0.3661], ["N", 0.6667, 0.1667, 0.3661], ["N", 0.8333, 0.5, 0.3661], ["N", 0.0, 0.8333, 0.3661], ["N", 1.0, 0.3333, 0.3661], ["H", 0.3333, 1.0, 0.3442], ["H", 0.1667, 0.1667, 0.3442], ["H", 0.3333, 0.5, 0.3442], ["H", 0.5, 0.8333, 0.3442], ["H", 0.6667, 0.6667, 0.3442], ["H", 0.6667, 0.1667, 0.3442], ["H", 0.8333, 0.5, 0.3442], ["H", 0.0, 0.8333, 0.3442], ["H", 1.0, 0.3333, 0.3442], ["Ga", 0.9977, 0.5008, 0.0009], ["Ga", 0.1653, 0.8303, 0.9968], ["Ga", 0.9972, 0.0005, 0.0004], ["Ga", 0.1609, 0.3317, 0.0007], ["Ga", 0.3342, 0.6664, 0.9985], ["Ga", 0.3251, 0.161, 0.0024], ["Ga", 0.4954, 0.4988, 0.0012], ["Ga", 0.6678, 0.8335, 0.9996], ["Ga", 0.5007, 0.9997, 0.9987], ["Ga", 0.6667, 0.3335, 0.9986], ["Ga", 0.8329, 0.666, 0.9978], ["Ga", 0.8282, 0.1627, 0.0017], ["N", 0.1668, 0.6669, 0.0129], ["N", 0.3307, 0.9952, 0.0129], ["N", 0.1606, 0.1663, 0.0149], ["N", 0.3272, 0.4981, 0.0137], ["N", 0.5015, 0.8331, 0.0135], ["N", 0.4971, 0.3301, 0.0135], ["N", 0.6669, 0.6655, 0.0132], ["N", 0.8321, 0.9987, 0.0145], ["N", 0.6632, 0.1668, 0.0136], ["N", 0.8307, 0.5014, 0.0134], ["N", 0.0009, 0.8333, 0.0121], ["N", 0.9959, 0.3323, 0.0144], ["Ga", 0.1673, 0.6674, 0.0551], ["Ga", 0.3329, 0.9982, 0.0552], ["Ga", 0.1654, 0.1668, 0.0564], ["Ga", 0.3322, 0.5002, 0.0557], ["Ga", 0.5004, 0.8334, 0.0553], ["Ga", 0.5004, 0.3331, 0.0556], ["Ga", 0.6676, 0.6671, 0.0553], ["Ga", 0.8331, 0.9996, 0.0561], ["Ga", 0.6655, 0.1666, 0.0556], ["Ga", 0.8326, 0.5004, 0.0554], ["Ga", 0.0006, 0.833, 0.0549], ["Ga", 0.9997, 0.3334, 0.0561], ["N", 0.0, 0.5, 0.0696], ["N", 0.1667, 0.8333, 0.0696], ["N", 0.0, 0.0, 0.0696], ["N", 0.1667, 0.3333, 0.0696], ["N", 0.3333, 0.6667, 0.0696], ["N", 0.3333, 0.1667, 0.0696], ["N", 0.5, 0.5, 0.0696], ["N", 0.6667, 0.8333, 0.0696], ["N", 0.5, 0.0, 0.0696], ["N", 0.6667, 0.3333, 0.0696], ["N", 0.8333, 0.6667, 0.0696], ["N", 0.8333, 0.1667, 0.0696], ["Ga", 0.0, 0.5, 0.1117], ["Ga", 0.1667, 0.8333, 0.1117], ["Ga", 0.0, 0.0, 0.1117], ["Ga", 0.1667, 0.3333, 0.1117], ["Ga", 0.3333, 0.6667, 0.1117], ["Ga", 0.3333, 0.1667, 0.1117], ["Ga", 0.5, 0.5, 0.1117], ["Ga", 0.6667, 0.8333, 0.1117], ["Ga", 0.5, 0.0, 0.1117], ["Ga", 0.6667, 0.3333, 0.1117], ["Ga", 0.8333, 0.6667, 0.1117], ["Ga", 0.8333, 0.1667, 0.1117], ["N", 0.1667, 0.6667, 0.1254], ["N", 0.3333, 1.0, 0.1254], ["N", 0.1667, 0.1667, 0.1254], ["N", 0.3333, 0.5, 0.1254], ["N", 0.5, 0.8333, 0.1254], ["N", 0.5, 0.3333, 0.1254], ["N", 0.6667, 0.6667, 0.1254], ["N", 0.8333, 1.0, 0.1254], ["N", 0.6667, 0.1667, 0.1254], ["N", 0.8333, 0.5, 0.1254], ["N", 0.0, 0.8333, 0.1254], ["N", 1.0, 0.3333, 0.1254], ["Ga", 0.1667, 0.6667, 0.1675], ["Ga", 0.3333, 1.0, 0.1675], ["Ga", 0.1667, 0.1667, 0.1675], ["Ga", 0.3333, 0.5, 0.1675], ["Ga", 0.5, 0.8333, 0.1675], ["Ga", 0.5, 0.3333, 0.1675], ["Ga", 0.6667, 0.6667, 0.1675], ["Ga", 0.8333, 1.0, 0.1675], ["Ga", 0.6667, 0.1667, 0.1675], ["Ga", 0.8333, 0.5, 0.1675], ["Ga", 0.0, 0.8333, 0.1675], ["Ga", 1.0, 0.3333, 0.1675], ["N", 0.0, 0.5, 0.1813], ["N", 0.1667, 0.8333, 0.1813], ["N", 0.0, 0.0, 0.1813], ["N", 0.1667, 0.3333, 0.1813], ["N", 0.3333, 0.6667, 0.1813], ["N", 0.3333, 0.1667, 0.1813], ["N", 0.5, 0.5, 0.1813], ["N", 0.6667, 0.8333, 0.1813], ["N", 0.5, 0.0, 0.1813], ["N", 0.6667, 0.3333, 0.1813], ["N", 0.8333, 0.6667, 0.1813], ["N", 0.8333, 0.1667, 0.1813], ["Ga", 0.0, 0.5, 0.2234], ["Ga", 0.1667, 0.8333, 0.2234], ["Ga", 0.0, 0.0, 0.2234], ["Ga", 0.1667, 0.3333, 0.2234], ["Ga", 0.3333, 0.6667, 0.2234], ["Ga", 0.3333, 0.1667, 0.2234], ["Ga", 0.5, 0.5, 0.2234], ["Ga", 0.6667, 0.8333, 0.2234], ["Ga", 0.5, 0.0, 0.2234], ["Ga", 0.6667, 0.3333, 0.2234], ["Ga", 0.8333, 0.6667, 0.2234], ["Ga", 0.8333, 0.1667, 0.2234], ["N", 0.1667, 0.6667, 0.2371], ["N", 0.3333, 1.0, 0.2371], ["N", 0.1667, 0.1667, 0.2371], ["N", 0.3333, 0.5, 0.2371], ["N", 0.5, 0.8333, 0.2371], ["N", 0.5, 0.3333, 0.2371], ["N", 0.6667, 0.6667, 0.2371], ["N", 0.8333, 1.0, 0.2371], ["N", 0.6667, 0.1667, 0.2371], ["N", 0.8333, 0.5, 0.2371], ["N", 0.0, 0.8333, 0.2371], ["N", 1.0, 0.3333, 0.2371], ["H", 0.3333, 1.0, 0.2591], ["H", 0.1667, 0.1667, 0.2591], ["H", 0.3333, 0.5, 0.2591], ["H", 0.5, 0.8333, 0.2591], ["H", 0.6667, 0.6667, 0.2591], ["H", 0.6667, 0.1667, 0.2591], ["H", 0.8333, 0.5, 0.2591], ["H", 0.0, 0.8333, 0.2591], ["H", 1.0, 0.3333, 0.2591], ["Al", 0.1509, 0.1636, 0.9458], ["Al", 0.4544, 0.6432, 0.8098], ["O", 0.1249, 0.28, 0.6424], ["O", 0.0737, 0.8892, 0.7581], ["O", 0.0116, 0.8884, 0.9126], ["O", 0.9554, 0.8432, 0.7001], ["O", 0.1502, 0.271, 0.8171], ["O", 0.1603, 0.7748, 0.8083], ["O", 0.8912, 0.2409, 0.7873], ["O", 0.4219, 0.3635, 0.8654], ["Al", 0.596, 0.4588, 0.8775], ["Al", 0.8625, 0.8387, 0.9424], ["O", 0.7584, 0.3915, 0.8152], ["Er", 0.939, 0.257, 0.8758], ["O", 0.6178, 0.5587, 0.7456], ["O", 0.3285, 0.5763, 0.8377], ["Al", 0.7522, 0.2312, 0.8103], ["O", 0.3586, 0.6867, 0.9594], ["O", 0.7132, 0.3898, 0.6427], ["O", 0.1556, 0.3596, 0.8685], ["O", 0.4287, 0.3312, 0.7054], ["Al", 0.0362, 0.2026, 0.7879], ["O", 0.9973, 0.0052, 0.9594], ["O", 0.4622, 0.4906, 0.7987], ["O", 0.4037, 0.7578, 0.7926], ["O", 0.4967, 0.0, 0.6456], ["O", 0.7072, 0.3808, 0.8772], ["Er", 0.1266, 0.7788, 0.7222], ["O", 0.0136, 0.6397, 0.9015], ["O", 0.703, 0.8434, 0.9601], ["O", 0.9771, 0.4729, 0.9618], ["Al", 0.4913, 0.6759, 0.6544], ["O", 0.0, 0.4967, 0.6448], ["O", 0.8371, 0.6742, 0.8089], ["Er", 0.3857, 0.386, 0.7475], ["O", 0.3156, 0.7787, 0.6957], ["O", 0.8897, 0.6976, 0.6422], ["Al", 0.2966, 0.3752, 0.8881], ["O", 0.5089, 0.5361, 0.6411], ["O", 0.7011, 0.5971, 0.8561], ["O", 0.3823, 0.8418, 0.8566], ["O", 0.6634, 0.3476, 0.959], ["Er", 0.2428, 0.6245, 0.8749], ["O", 0.2614, 0.1346, 0.7397], ["O", 0.0432, 0.4835, 0.8473], ["O", 0.9007, 0.1119, 0.7006], ["O", 0.6374, 0.8399, 0.6421], ["Er", 0.7097, 0.6903, 0.711], ["O", 0.8271, 0.1642, 0.9619], ["O", 0.5996, 0.4961, 0.9134], ["Al", 0.6558, 0.0025, 0.6555], ["O", 0.8888, 0.0658, 0.8965], ["O", 0.2376, 0.0581, 0.8045], ["O", 0.1532, 0.6417, 0.7506], ["Al", 0.7523, 0.7359, 0.8335], ["O", 0.4823, 0.1558, 0.8405], ["Er", 0.5424, 0.156, 0.7496], ["Er", 0.5408, 0.3877, 0.6667], ["O", 0.3161, 0.5364, 0.737], ["Er", 0.6759, 0.4818, 0.7819], ["Al", 0.2463, 0.0258, 0.7675], ["Al", 0.8616, 0.5462, 0.6619], ["O", 0.6006, 0.9704, 0.6911], ["O", 0.1702, 0.7985, 0.6426], ["Al", 0.2171, 0.6804, 0.7863], ["O", 0.4756, 0.2791, 0.7776], ["O", 0.1537, 0.4958, 0.7916], ["O", 0.2856, 0.859, 0.9089], ["Al", 0.1721, 0.1576, 0.6546], ["Er", 0.3697, 0.2745, 0.8204], ["O", 0.7403, 0.3538, 0.7574], ["Er", 0.8781, 0.5404, 0.8457], ["Er", 0.7091, 0.9469, 0.7802], ["O", 0.503, 0.6636, 0.6916], ["O", 0.291, 0.1604, 0.9637], ["O", 0.8543, 0.6842, 0.9572], ["Er", 0.8368, 0.49, 0.929], ["O", 0.5862, 0.0914, 0.8937], ["O", 0.1642, 0.1573, 0.6914], ["Al", 0.0469, 0.8369, 0.665], ["Al", 0.3165, 0.142, 0.7033], ["O", 0.1868, 0.5185, 0.6846], ["O", 0.1363, 0.2827, 0.7572], ["Er", 0.4729, 0.323, 0.9414], ["Al", 0.1692, 0.6488, 0.6627], ["Al", 0.4124, 0.9606, 0.6832], ["O", 0.1147, 0.2966, 0.9601], ["O", 0.4967, 0.8365, 0.9145], ["Al", 0.8951, 0.9118, 0.8879], ["O", 0.3351, 0.6694, 0.6417], ["O", 0.5031, 0.9872, 0.9591], ["Al", 0.1088, 0.8016, 0.9201], ["O", 0.3627, 0.9663, 0.7649], ["O", 0.734, 0.5365, 0.6873], ["Er", 0.025, 0.8764, 0.8047], ["O", 0.9009, 0.8758, 0.8506], ["O", 0.9093, 0.3317, 0.9149], ["O", 0.7505, 0.8058, 0.9109], ["O", 0.6142, 0.0733, 0.7959], ["Al", 0.4444, 0.9233, 0.8892], ["O", 0.7184, 0.1109, 0.7429], ["O", 0.8116, 0.1505, 0.6448], ["O", 0.4763, 0.4916, 0.9624], ["Al", 0.7357, 0.0149, 0.7152], ["Al", 0.3604, 0.8342, 0.9436], ["Er", 0.5275, 0.6564, 0.9303], ["Al", 0.3362, 0.6286, 0.7054], ["Al", 0.9709, 0.3201, 0.949], ["O", 0.3572, 0.5479, 0.9002], ["Al", 0.8497, 0.287, 0.7516], ["O", 0.7494, 0.8882, 0.7361], ["O", 0.7639, 0.1935, 0.8466], ["Er", 0.3946, 0.953, 0.8154], ["Er", 0.0074, 0.3121, 0.6775], ["Er", 0.018, 0.0323, 0.7255], ["O", 0.9328, 0.017, 0.7865], ["Al", 0.1621, 0.433, 0.8282], ["O", 0.0265, 0.6595, 0.6839], ["O", 0.6393, 0.775, 0.8142], ["O", 0.057, 0.9858, 0.6422], ["O", 0.3451, 0.2078, 0.6434], ["Al", 0.6237, 0.2041, 0.864], ["O", 0.185, 0.817, 0.9567], ["O", 0.2319, 0.9572, 0.6881], ["O", 0.9896, 0.3738, 0.7289], ["Al", 0.1435, 0.4606, 0.7516], ["O", 0.4712, 0.1169, 0.7043], ["O", 0.2552, 0.2496, 0.9153], ["Er", 0.7005, 0.0128, 0.9291]]}, "definitions": "The barrier for holes is the channel's valence edge less the insulator's, and that for electrons is the insulator's conduction edge less the channel's. By our own rule, the glass's valence edge passes over one filled level for every 20 anions, which in oxides usually puts it 0.2 to 0.7 eV under the highest, and with nitrogen can put it further. Its conduction edge passes over up to as many empty levels that are spread over fewer than ten atoms.", "run_times": ["r²SCAN and HSE06 on the channel's crystal in our DFT code (4 atoms): 11 s on 16 vCPUs (Intel Xeon).", "melt, quench and vibrations of the glass with PET-MAD, 6 runs (110 atoms): 2,093 to 2,158 s each on 4 vCPUs (AMD EPYC).", "r²SCAN relaxation of the glass in our DFT code, 6 runs (110 atoms): 193 to 524 s each on 16 vCPUs (AMD EPYC, Intel Xeon).", "levels of the glass in our DFT code, once with HSE06 and twice with dielectric-dependent PBE0, 6 runs (110 atoms): 209 to 415 s each on 16 vCPUs (AMD EPYC, Intel Xeon).", "melt and quench of the insulator on the channel with PET-MAD, 10 runs (297 atoms): 701 to 1,843 s each on 16 vCPUs (AMD EPYC, Intel Xeon).", "r²SCAN relaxation of the stack in our DFT code, 10 runs (387 atoms): 411 to 1,306 s each on 16 vCPUs (Intel Xeon)."]}